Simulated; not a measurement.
{"formula": "Zn3As2O6", "space_group": "Pbam", "property": "lattice thermal conductivity", "of": {"temperature_K": 300}, "method": {"name": "the phonons' Boltzmann equation with three-phonon, four-phonon and isotope scattering, and wave-like tunnelling between branches, on forces from r²SCAN", "program": "The DFT code, phono3py 4.13 and FourPhonon 1.3, with our own scripts for the force constants", "known_error": "In our test of r²SCAN near 300 K on 7 crystals with such strongly damped phonons, it was typically a factor of 1.4 from the measured value, and mostly too low."}, "notes": ["The conductivity is a mean over directions, for the perfect lattice as it is at 0 K, whether or not that survives to this temperature.", "The force constants were fitted to the forces in 36 randomly displaced supercells, with Born charges found by perturbation theory with r²SCAN.", "The strongest bonds set the cubic forces' share, which says little of a loosely held atom.", "The carriers' medians are weighted by the heat that each mode carries, and that of the free path needn't be the product of the other two. These medians follow whichever modes still carry the heat, so more scattering can raise them.", "Branches are counted from the lowest at each wavevector.", "The phonons' mesh has 105 wavevectors, and a listed mode's share of the heat is that of all its equivalent wavevectors together. The modes nearest Γ also stand for the longer waves that the mesh misses, so their shares, and those of the lowest frequencies, depend on the mesh. The four-phonon rates are sampled at random, so the lifetime and share of a mode that is scattered mostly that way can be far off.", "Tunnelling between branches is in the conductivity, and is left out of the shares of the heat and of the medians.", "An element's sites are numbered in the order in which the structure lists them.", "Wavevectors q are in the reciprocal axes of the conventional cell.", "The remaining notes are on the crystal's structure and ground state.", "The gap in r²SCAN is typically 20 to 30% too narrow, by our tests."], "caution": "Some of these results are doubtful; see the notes after them.", "structure": {"cell": {"a": 6.139, "b": 14.375, "c": 7.818}, "sites": [["Zn", "4e", 0, 0, 0.1852], ["Zn", "8i", 0.067, 0.2217, 0.2844], ["As", "4g", 0.0885, 0.6254, 0], ["As", "4h", 0.2268, 0.4017, 0.5], ["O", "4g", 0.1657, 0.0614, 0], ["O", "4h", 0.164, 0.2812, 0.5], ["O", "8i", 0.0863, 0.8957, 0.3261], ["O", "8i", 0.1524, 0.6998, 0.1748]], "relaxed_in": "r²SCAN", "starting_structure": "a measured one from the Crystallography Open Database"}, "values": {"conductivity_W_per_m_K": 2.0, "conductivity_by_axis_W_per_m_K": {"a": 2.1, "b": 1.9, "c": 2.1}, "isotopically_pure_conductivity_W_per_m_K": 2.1, "conductivity_in_100_nm_grains_W_per_m_K": 1.5, "conductivity_by_axis_within_one_100_nm_grain_W_per_m_K": {"a": 1.5, "b": 1.4, "c": 1.6}, "frequency_below_which_heat_is_carried_in_100_nm_grains_cm-1": {"50%": 40, "90%": 118}, "percent_of_heat_by_the_lowest_three_branches_in_100_nm_grains": 51, "lattice_thermal_diffusivity_mm2_per_s": 0.99, "isochoric_heat_capacity_MJ_per_m3_K": 2.06, "heat_carriers": {"median_free_path_nm": 38, "median_speed_km_per_s": 1.9, "median_lifetime_ps": 16, "percent_of_heat_capacity_that_carries_half_the_heat": 0.5}, "frequency_below_which_heat_is_carried_cm-1": {"50%": 33, "90%": 91}, "percent_of_heat_by_frequency_cm-1": {"0 to 20": 25, "20 to 40": 37, "40 to 60": 20, "60 to 80": 6, "80 to 100": 3, "100 to 120": 2, "120 to 140": 1, "140 to 160": 1, "over 160": 5}, "percent_of_heat_by_branch": {"1": 25, "2": 30, "3": 8, "4": 9, "5": 9, "6": 2, "7 to 132": 17}, "modes_that_carry_the_most_heat": [{"branch": 1, "at": "q = (1/7, 0, 0)", "equivalent_wavevectors": 2, "frequency_cm-1": 16, "speed_km_per_s": 2.1, "lifetime_ps": 110, "percent_of_heat": 5.9}, {"branch": 2, "at": "q = (1/7, 0, 0)", "equivalent_wavevectors": 2, "frequency_cm-1": 19, "speed_km_per_s": 2.4, "lifetime_ps": 70, "percent_of_heat": 4.8}, {"branch": 2, "at": "q = (0, 1/3, 0)", "equivalent_wavevectors": 2, "frequency_cm-1": 18, "speed_km_per_s": 2.2, "lifetime_ps": 67, "percent_of_heat": 4.5}, {"branch": 1, "at": "q = (1/7, 0, 1/5)", "equivalent_wavevectors": 4, "frequency_cm-1": 25, "speed_km_per_s": 2.1, "lifetime_ps": 38, "percent_of_heat": 3.6}, {"branch": 2, "at": "q = (1/7, 1/3, 1/5)", "equivalent_wavevectors": 8, "frequency_cm-1": 31, "speed_km_per_s": 1.9, "lifetime_ps": 24, "percent_of_heat": 3.6}, {"branch": 5, "at": "q = (1/7, 1/3, 0)", "equivalent_wavevectors": 4, "frequency_cm-1": 49, "speed_km_per_s": 3.7, "lifetime_ps": 10, "percent_of_heat": 3.1}, {"branch": 1, "at": "q = (0, 1/3, 1/5)", "equivalent_wavevectors": 4, "frequency_cm-1": 24, "speed_km_per_s": 1.9, "lifetime_ps": 36, "percent_of_heat": 3.0}, {"branch": 2, "at": "q = (0, 0, 1/5)", "equivalent_wavevectors": 2, "frequency_cm-1": 17, "speed_km_per_s": 2.1, "lifetime_ps": 50, "percent_of_heat": 3.0}], "heat_capacity_weighted_anharmonic_linewidth_percent_of_frequency": 4.0, "cubic_forces_at_classical_thermal_displacements_percent_of_harmonic": 17, "four_phonon_percent_of_heat_carrying_phonons_scattering": 25, "tunnelling_percent_of_conductivity": 19}, "ground_state": {"method": "r²SCAN", "program": "dft", "energy_above_hull_meV_per_atom": 0, "magnetic_order": "none"}, "notes_on_the_results": {"notes": ["The conductivity would be 31% higher without four-phonon scattering, and unchanged in the relaxation-time approximation.", "Our own correction for the longest sound waves, which phono3py's mesh samples poorly, gives 17% of the conductivity.", "The grains' walls are taken to scatter every phonon. The conductivity in grains includes 0.40 W/(m K) of tunnelling, which was calculated again with the walls' scattering added to the modes' widths. The values by axis within one grain include tunnelling.", "Tunnelling isn't calculated again for the mean values without four-phonon scattering and with one isotope of each element, but is held at 0.40 W/(m K).", "By the fitted force constants, the lowest optical mode at Γ is 26 cm⁻¹, moving the atoms mostly along c, with 48% of its kinetic energy on Zn (37% on Zn2 and 12% on Zn1), 33% on As (19% on As1 and 14% on As2) and 19% on O (11% on O4); and the lowest mode of the waves that double the cell, at q = (0, 1/2, 0), is 21 cm⁻¹, moving the atoms mostly along c, with 46% of its kinetic energy on Zn (33% on Zn2 and 13% on Zn1), 34% on As (19% on As1 and 16% on As2) and 20% on O. Under 40 cm⁻¹ the fit can be off by tens of cm⁻¹, and can hide a weak instability. A mode can be low because its atoms are heavy, so these shares needn't show which atom is held most loosely.", "At 300 K its phonons are strongly damped. Heat then also shifts their frequencies, which is left out, and can change the value by a third or more.", "A separate calculation of its harmonic spectrum, by frozen waves, found no imaginary mode at its own wavevectors."]}, "run_times": {"this_property": ["Drawing of randomly displaced supercells: 3 s on 4 vCPUs (AMD EPYC).", "r²SCAN single point, 40 runs: from 13 s (132 atoms, 2 k-points) to 42 s (220 atoms, 2 k-points) on 16 vCPUs (AMD EPYC), summing to 17 min.", "r²SCAN DFPT permittivity and Born charges with their ground state (44 atoms, 18 k-points, further k-points of its own for the field's response): 32 s on 16 vCPUs (AMD EPYC).", "phono3py and FourPhonon, phonon Boltzmann transport with three-phonon scattering and randomly sampled four-phonon processes, after a fit of force constants to given forces (44 atoms, 105 three-phonon q-points): 13 min on 16 vCPUs (AMD EPYC).", "Together these used 8.0 vCPU-hours."]}}